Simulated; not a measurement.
{"formula": "Zr2Ir", "space_group": "Pnma", "property": "optical response and colour of a metal", "method": {"name": "r²SCAN", "program": "dft", "known_error": "In our tests on 21 metals, its reflectance near 633 nm missed the measured one by 4 percentage points in the median, but by 19 to 28 in copper, TiN and AuAl₂, and in an earlier test by 38 in VN."}, "notes": ["The spectrum is that of independent particles, without local fields or spin–orbit coupling. The free electrons' damping isn't calculated, but taken as 0.1 eV. The transitions between bands are smeared by 0.1 eV, and their lifetimes, which would smooth peaks and dips, are left out.", "A reflectance is a flat surface's at normal incidence, and the colour is that of its mirror reflection in daylight. They and ε are means over polarisations. The film is free-standing and has that mean ε, and the sunlight is AM1.5G. The sphere is far smaller than the wavelength, and a value for a range is a mean over photon energy. The dip is the lowest clear local minimum from 390 to 750 nm, and its place is only rough.", "The lowest plasmon is taken as the first energy at which ε₁ rises through zero with an ε₂ under 2, or under 5 if that zero is sharp. The strongest peak of energy loss can lie far higher. Over 8 eV ε₁ often grazes zero, so the plasmon can be many eV wide, and another zero could have counted. Its energy hasn't been tested against measurement."], "values": {"unscreened_plasma_energy_of_free_electrons_eV": 3.18, "least_unscreened_plasma_energy_over_polarisations_eV": 2.86, "polarisation_of_plasmon_and_onset": "along a", "lowest_plasmon_eV": 14.47, "interband_onset_eV": null, "reflectance_percent": {"450 nm": 45, "550 nm": 49, "633 nm": 51, "650 nm": 51}, "permittivity_at_633_nm": {"ε1": 3.6, "ε2": 20}, "dip_in_reflectance": {"wavelength_nm": 420, "reflectance_percent": 44}, "interband_ε2": {"0.5 eV": 48, "0.75 eV": 35, "1 eV": 30, "1.25 eV": 29, "1.5 eV": 26, "2 eV": 20, "3 eV": 15, "5 eV": 13}, "colour_CIELAB": {"L*": 75, "a*": 1, "b*": 4, "C*": 4}, "sunlight_absorbed_by_an_opaque_piece_percent": 47, "daylight_through_a_10_nm_film_percent": 25, "width_of_hyperbolic_range_eV": 0.0, "absorption_of_a_small_sphere_in_water_um2_per_um3": {"400 to 700 nm": 13, "700 to 1350 nm": 4.8}, "mean_interband_ε2_from_800_to_2500_nm": 32}, "structure": {"cell": {"a": 6.657, "b": 4.504, "c": 8.216}, "sites": [["Zr", "4c", 0.007, 0.25, 0.1731], ["Zr", "4c", 0.1503, 0.25, 0.5858], ["Ir", "4c", 0.2446, 0.25, 0.9144]], "relaxed_in": "r²SCAN", "starting_structure": "a calculated one from the Open Quantum Materials Database"}, "ground_state": {"method": "r²SCAN", "program": "dft", "energy_above_hull_meV_per_atom": 0, "magnetic_order": "none"}, "notes_on_the_results": {"notes": ["The free electrons' plasma energy is 3.18 eV (3.4 along a, 3.2 along b and 2.9 along c). The plasmon is given for light polarised along a, where the crystal conducts best. That polarisation's ε₁ first rises through zero at 0.73 eV, but with an ε₂ of 42 that is too damped to count as a plasmon. The lowest zero that is sharp, or has little loss, is the plasmon at 14.47 eV.", "Up to 8 eV, the mean ε₂ of the transitions between bands has a local peak of 19 at 3.8 eV. For light polarised along a, the ε₂ of the transitions between bands is already over 1 at 0.3 eV, the lowest energy that is looked at, so no onset is given. A clear window, in which it stays under 1 just above the plasmon, is looked for only where the plasmon lies under 5 eV.", "At 633 nm, depending on the polarisation, it reflects 54% along a, 47% along b and 51% along c, a contrast of 7 points.", "The absorption of a small sphere of it in water has no strong, clear peak between 0.5 and 5 eV, but rises to 41 μm² per μm³ by 5 eV. The sphere's plasmon needs ε₁ near −3.5 and a small ε₂.", "From 0.49 eV to 0.86 eV, ε₁ is negative for one polarisation and positive for another, and that is the widest of several such stretches. But to count as hyperbolic it has to be larger in size than ε₂ in both, and no such range is 0.05 eV wide. Within that stretch it comes nearest at 0.80 eV, where ε is 3.6 + 39i along a, −4.8 + 30i along b and 5.6 + 33i along c."]}, "run_times": {"this_property": ["r²SCAN single point with independent-particle optics (12 atoms, 240 k-points, 120-point k-mesh for the optics, 215 bands, k·p interpolation between the k-points): 3.2 min on 4 vCPUs (Intel Xeon)."]}}